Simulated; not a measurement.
{"formula": "Ba2GeO2S2", "space_group": "P2_1/m", "property": "elastic stiffness", "method": {"name": "r²SCAN, from the stresses under strains of about 1% with the atoms relaxed, at 0 K", "program": "dft", "known_error": "In our tests of r²SCAN on semiconductors and insulators without moments, the bulk modulus was typically 6% from the measured one (167 crystals), and the shear modulus 4%, mostly too high (57)."}, "notes": ["The constants are the independent ones, in Voigt's notation, with x along a and y in the plane of a and b.", "The first three moduli are a polycrystal's, as Hill's means of Reuss's and Voigt's bounds, and they give the sound speeds and the Debye temperature. The hydrostatic bulk modulus is a single crystal's, in the limit of zero pressure. The minimum conductivity is Cahill's estimate of what vibrations alone would carry in the same solid fully disordered, at high temperature, and isn't the crystal's.", "An elastically stable crystal can still have unstable vibrations.", "The remaining notes are on the crystal's structure and ground state.", "The gap in r²SCAN is typically 20 to 30% too narrow, by our tests."], "structure": {"cell": {"a": 6.651, "b": 6.207, "c": 8.037, "beta": 107.91}, "sites": [["Ba", "2e", 0.1878, 0.25, 0.0347], ["Ba", "2e", 0.2089, 0.25, 0.5516], ["Ge", "2e", 0.7728, 0.25, 0.1984], ["O", "4f", 0.0546, 0.5249, 0.7537], ["S", "2e", 0.5955, 0.25, 0.3875], ["S", "2e", 0.6207, 0.25, 0.914]], "relaxed_in": "r²SCAN", "starting_structure": "a calculated one from the Open Quantum Materials Database"}, "values": {"bulk_modulus_GPa": 44.4, "shear_modulus_GPa": 22.4, "young_modulus_GPa": 57.6, "poisson_ratio": 0.28, "elastically_stable": true, "elastic_constants_GPa": {"C11": 75.1, "C12": 31.3, "C13": 26.7, "C22": 93.7, "C23": 22.8, "C33": 72.1, "C44": 17.2, "C55": 25.0, "C66": 20.7, "C15": -5.5, "C25": 2.9, "C35": 7.1, "C46": 2.3}, "density_g_per_cm3": 4.66, "hydrostatic_bulk_modulus_GPa": 44.0, "bulk_modulus_bounds_GPa": [44.0, 44.7], "shear_modulus_bounds_GPa": [21.6, 23.3], "universal_anisotropy_index": 0.4, "bulk_over_shear_modulus": 1.98, "young_moduli_along_x_y_z_GPa": [56.3, 78.0, 58.1], "linear_compressibilities_along_x_y_z_per_TPa": [7.34, 5.98, 9.43], "longitudinal_sound_speed_km_per_s": 3.99, "transverse_sound_speed_km_per_s": 2.19, "mean_sound_speed_km_per_s": 2.44, "debye_temperature_K": 258, "minimum_lattice_thermal_conductivity_W_per_m_K": 0.58}, "ground_state": {"method": "r²SCAN", "program": "dft", "energy_above_hull_meV_per_atom": 16, "magnetic_order": "none"}, "run_times": {"this_property": ["r²SCAN relaxation in a fixed cell for the elastic constants, 9 runs (14 atoms, 60 k-points): from 10 s (3 steps) to 18 s (5 steps) on 16 vCPUs (AMD EPYC), summing to 2.2 min."]}}